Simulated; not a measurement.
{"formula": "Pd12Zn3In", "space_group": "P4/mmm", "property": "relaxed structure and formation energy", "method": {"name": "r²SCAN", "program": "dft", "known_error": "On alloys and other crystals with few anions or none in our tests, it missed measured formation enthalpies by 0.05 eV per atom and volumes by 1.5% on average. Its competing phases and elements may have used any of our builds. Put on one zero, their energies agreed within 0.13 meV per atom in nine of ten, but about one magnetic run in fifty ended in another state."}, "notes": ["A learned potential took the relaxation's first steps, and DFT finished it. No distortion of lower symmetry was looked for, except any that an order of spins or orbitals brings, so the crystal may be unstable against one.", "The hull is built from a list of measured and predicted phases of these elements, in the same method. Most of those were relaxed by a learned potential and then loosely by DFT, which in a few left the potential's cell as it was.", "In our tests the cohesive energies of 22 transition metals missed by 0.4 eV per atom on average, and a compound carries its elements' errors in proportion.", "The states at the Fermi level are averaged over about 0.1 eV.", "A label such as Pd1 counts that element's sites, in the structure's order.", "The formation energy is relative to fcc Pd (ferromagnetic in r²SCAN, unlike the real metal; the moments lower that metal by about 10 meV per Pd atom), hcp Zn and tetragonal In.", "Our list of phases has no other structure of this formula, so none was compared."], "values": {"formation_energy_eV_per_atom": -0.35, "energy_above_hull_meV_per_atom": 50, "cohesive_energy_eV_per_atom": 3.85, "band_gap_eV": 0.0, "states_at_fermi_level_per_eV_per_atom": 0.95, "unenhanced_sommerfeld_coefficient_mJ_per_K2_per_mol_of_atoms": 2.24, "density_g_per_cm3": 11.07, "volume_Å3_per_atom": 14.89, "magnetic_order": "none", "dimensions_of_bonding": 3, "is_polar": false, "nearest_neighbours_Å": {"Pd–Pd": 2.73, "Pd–Zn": 2.73, "Pd–In": 2.77}, "neighbours": {"Pd1, Pd3 and Pd4": "8 Pd at 2.73 to 2.77 Å and 4 Zn at 2.73 to 2.77 Å [cuboctahedron]", "Pd2": "4 In at 2.77 Å and 8 Pd at 2.84 Å [cuboctahedron]", "Pd5": "2 Zn at 2.73 Å, 8 Pd (2 at 2.74, 4 at 2.77 and 2 at 2.84 Å) and 2 In at 2.84 Å [cuboctahedron]", "Zn1 and Zn2": "12 Pd at 2.73 to 2.77 Å [cuboctahedron]", "In": "12 Pd (4 at 2.77 and 8 at 2.84 Å) [cuboctahedron]"}, "shortest_distances_of_other_pairs_Å": {"Zn–Zn": 3.8, "In–In": 3.92, "Zn–In": 3.96}, "lowest_mixture_of_other_formulas": [{"formula": "Pd2Zn", "space_group": "Pnma", "share_of_atoms": 0.5, "formation_energy_eV_per_atom": -0.48, "structure_is_from": "the Materials Project"}, {"formula": "Pd4In", "space_group": "I4/m", "share_of_atoms": 0.312, "formation_energy_eV_per_atom": -0.414, "structure_is_from": "our own calculations"}, {"formula": "Pd8Zn", "space_group": "I4/mmm", "share_of_atoms": 0.188, "formation_energy_eV_per_atom": -0.166, "structure_is_from": "OQMD"}], "energy_above_that_mixture_meV_per_atom": 50}, "structure": {"cell": {"a": 3.918, "c": 15.523}, "sites": [["Pd", "1a", 0, 0, 0], ["Pd", "1b", 0, 0, 0.5], ["Pd", "2g", 0, 0, 0.2443], ["Pd", "4i", 0, 0.5, 0.1221], ["Pd", "4i", 0, 0.5, 0.3674], ["Zn", "1c", 0.5, 0.5, 0], ["Zn", "2h", 0.5, 0.5, 0.2451], ["In", "1d", 0.5, 0.5, 0.5]], "relaxed_in": "r²SCAN", "before_relaxation": {"source": "a calculated one from the Alexandria database", "space_group": "P4/mmm", "cell": {"a": 3.958, "c": 15.674}, "sites": [["Pd", "1a", 0, 0, 0], ["Pd", "1b", 0, 0, 0.5], ["Pd", "2g", 0, 0, 0.2448], ["Pd", "4i", 0, 0.5, 0.1224], ["Pd", "4i", 0, 0.5, 0.3677], ["Zn", "1c", 0.5, 0.5, 0], ["Zn", "2h", 0.5, 0.5, 0.2454], ["In", "1d", 0.5, 0.5, 0.5]]}}, "notes_on_the_results": {"notes": ["No lower state came from starting with parallel or opposed spins."]}, "run_times": {"relaxation_and_ground_state": ["The learned potential PET-MAD, first guess at the structure, which DFT may not use (16 atoms): 10 s on 4 vCPUs (AMD EPYC).", "r²SCAN single point, 2 runs (16 atoms): 19 s (243 k-points, light settings) and 39 s (36 k-points, spin-polarised) on 4 vCPUs (Intel Xeon).", "r²SCAN single point, 22 runs (16 atoms): from 8 s to 44 s (both of those: 243 k-points, spin-polarised, light settings) on 16 vCPUs, summing to 8.7 min.", "r²SCAN relaxation (16 atoms, 196 k-points, 6 steps): 28 s on 16 vCPUs (Intel Xeon).", "r²SCAN single point with band energies (16 atoms, 196 k-points, bands at 111 k-points): 25 s on 16 vCPUs (Intel Xeon).", "Together these used 2.6 vCPU-hours."]}}